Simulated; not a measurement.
{"formula": "NbSeSCl2", "space_group": "P-1", "property": "effective masses", "method": {"name": "r²SCAN+rVV10 without spin–orbit coupling or phonons, as the bare bands' conductivity masses, averaged over each edge's carriers at 300 K", "program": "The DFT code and BoltzTraP2 26.3.1", "known_error": "In our tests against HSE06 with spin–orbit coupling, r²SCAN's mean masses were 8% off for the electrons of 12 semiconductors and 13% off for the holes of nine, which were mostly too light."}, "notes": ["A carrier's mass is the harmonic mean over directions.", "The distance to the next band is the least at one k-point, among the states within 0.1 eV of the edge.", "Coordinates of k are in the reciprocal axes of the conventional cell.", "The remaining notes are on the crystal's structure and ground state.", "The gap in r²SCAN+rVV10 is typically 20 to 30% too narrow, by our tests."], "structure": {"cell": {"a": 6.29, "b": 6.442, "c": 7.3, "alpha": 67.18, "beta": 67.19, "gamma": 60.82}, "sites": [["Nb", "2i", 0.1275, 0.2433, -0.0001], ["Se", "2i", 0.0754, 0.6003, 0.6644], ["S", "2i", 0.2535, 0.4619, 0.1281], ["Cl", "2i", 0.1707, 0.9802, 0.7809], ["Cl", "2i", 0.4155, 0.8526, 0.2197]], "relaxed_in": "r²SCAN+rVV10", "starting_structure": "a calculated one, made by putting other elements into a structure from the Materials Project or the Crystallography Open Database and relaxing it with the learned potential PET-OMat"}, "values": {"electron_mass_mₑ": 1.6, "electron_masses_by_direction_mₑ": {"at 25° from the normal to the bc plane": 0.75, "at 9° from c": 2.6, "at 2° from the normal to the ac plane": 6.5}, "electron_mass_within_layers_mₑ": 1.6, "electron_density_of_states_mass_mₑ": 2.3, "effective_density_of_conduction_states_at_300_K_per_cm3": 8.7e+19, "conduction_bottom_at": "Γ", "distance_to_the_next_conduction_band_eV": 0.48, "hole_mass_mₑ": 2.7, "hole_masses_by_direction_mₑ": {"at 3° from c": 1.2, "at 24° from the normal to the ac plane": 4.8, "normal to the bc plane": 11}, "hole_mass_within_layers_mₑ": 4.5, "hole_density_of_states_mass_mₑ": 4.4, "effective_density_of_valence_states_at_300_K_per_cm3": 2.3e+20, "valence_top_at": "zone-boundary point k = (0, 0.5, 0.5)", "distance_to_the_next_valence_band_eV": 0.88}, "ground_state": {"method": "r²SCAN+rVV10", "program": "dft", "energy_above_hull_meV_per_atom": 1, "magnetic_order": "none"}, "run_times": {"this_property": ["r²SCAN+rVV10 single point with band energies, 5 runs (10 atoms, 48 k-points): from 6 s (bands at 302 k-points) to 21 s (bands at 148 k-points) on 16 vCPUs, summing to 73 s.", "r²SCAN+rVV10 single point with band energies (10 atoms, 48 k-points, bands at 1 k-point): 14 s on 4 vCPUs (Intel Xeon).", "BoltzTraP2, band interpolation and Boltzmann transport (10 atoms, 3 bands, 671 irreducible k-points): 12 s on 4 vCPUs (Intel Xeon).", "Together these used 21 vCPU-minutes."]}}